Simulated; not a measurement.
{"formula": "C10H8CuN10", "space_group": "P2_1/c", "property": "band gap", "method": {"name": "HSE06, without phonons or spin–orbit coupling", "program": "dft", "known_error": "In our tests on 44 magnetic insulators of 3d metals, HSE06 missed the measured gap, mostly an edge of absorption, by 0.7 eV on average, and was usually too wide."}, "notes": ["The least direct gap is taken within one spin.", "Excitations within a partly filled d shell can absorb light far below this gap.", "Coordinates of k are in the reciprocal axes of the conventional cell.", "The remaining notes are on the crystal's structure and ground state.", "r²SCAN+rVV10 can choose the wrong magnetic order, or give one to a crystal that really has none."], "caution": "The crystal's structure or ground state is in some doubt; see the notes after the results.", "structure": {"cell": {"a": 10.064, "b": 7.554, "c": 8.908, "beta": 110.32}, "sites": [["Cu", "2a", 0, 0, 0], ["C", "4e", 0.0429, 0.1088, 0.6922], ["C", "4e", 0.2049, 0.1483, 0.5696], ["C", "4e", 0.268, 0.6439, 0.4615], ["C", "4e", 0.2987, 0.5464, 0.7005], ["C", "4e", 0.4081, 0.6656, 0.55], ["N", "4e", -0.0084, 0.0475, 0.7797], ["N", "4e", 0.0851, 0.1841, 0.5874], ["N", "4e", 0.2007, 0.5701, 0.5572], ["N", "4e", 0.3103, 0.1301, 0.5436], ["N", "4e", 0.4249, 0.6026, 0.6998], ["H", "4e", 0.2112, 0.6781, 0.3385], ["H", "4e", 0.2818, 0.0092, 0.3041], ["H", "4e", 0.4819, 0.1022, 0.7039], ["H", "4e", 0.4956, 0.7811, 0.021]], "relaxed_in": "r²SCAN+rVV10", "starting_structure": "a measured one from the Crystallography Open Database"}, "values": {"band_gap_eV": 3.58, "gap_type": "between opposite spins", "valence_top_at": "zone-boundary point k = (0.5, 0, 0)", "conduction_bottom_at": "zone-boundary point k = (0, 0, 0.5)", "least_direct_gap_eV": 3.65, "least_direct_gap_at": "Γ", "sizes_of_the_largest_moments_within_atomic_spheres_μB": {"Cu": 0.75}}, "ground_state": {"method": "r²SCAN+rVV10", "program": "dft", "energy_above_hull_meV_per_atom": 262, "band_gap_eV": 1.81, "magnetic_order": "ferromagnetic", "kind_of_order_is_decided_in_this_method": false}, "notes_on_the_results": {"notes": ["The valence top is in the majority spin, and the conduction bottom in the other.", "The remaining notes are on the crystal's structure and ground state.", "Its cell's a ends 9% longer than in the measured structure from which it began, which is beyond the usual error.", "The magnetic order is undecided, since the lowest states are too close to rank with confidence."]}, "run_times": {"this_property": ["HSE06 single point with band energies (58 atoms, 18 k-points, bands at 7 k-points, spin-polarised): 2.6 min on 32 vCPUs (Intel Xeon)."]}}